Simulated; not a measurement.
{"formula": "YbBi2O4I", "space_group": "P4/mmm", "property": "magnetic ordering temperature, exchange couplings and magnons", "method": {"name": "r²SCAN fit to collinear orders' energies, with a classical Monte Carlo", "program": "The DFT code and UppASD 6.0.2", "known_error": "Our tests had too few crystals with such spins to give its error."}, "notes": ["The couplings are from the energies of collinear orders, with the relaxed crystal held. 14 runs were made, in cells of up to 32 atoms. The k-meshes have 32 to 72 points.", "The Curie–Weiss temperature is much rougher than an ordering temperature, and can have the wrong sign where couplings compete.", "With the same couplings, quantum spins S would have mean-field and Curie–Weiss temperatures (S + 1)/S times as large as these classical ones.", "The remaining notes are on the crystal's structure and ground state.", "r²SCAN binds trivalent Yb too weakly, by about 0.6 eV for each Yb atom beyond its usual error, and divalent YbCl₂ by 0.4, in our tests against measurement. It also puts Yb's filled 4f levels too high, which narrows the gap of a compound of divalent Yb or closes it.", "Beside the open 4f shell of trivalent Ce, Eu or Yb, the gap in r²SCAN usually opens at the 4f levels, and was 4 to 8 times too narrow in our tests on five oxides.", "With spin–orbit coupling a gap in r²SCAN is usually too narrow, so it needn't be nearer the real one than the gap without.", "r²SCAN can choose the wrong magnetic order, or give one to a crystal that really has none."], "caution": "Some of these results are doubtful; see the notes after them.", "values": {"neel_temperature_K": null}, "structure": {"cell": {"a": 3.885, "c": 9.668}, "sites": [["Yb", "1a", 0, 0, 0], ["Bi", "2h", 0.5, 0.5, 0.2532], ["O", "4i", 0, 0.5, 0.1393], ["I", "1b", 0, 0, 0.5]], "relaxed_in": "r²SCAN", "starting_structure": "a measured one from the Crystallography Open Database"}, "measured": ["The measured magnetic order is antiferromagnetic, at low temperature (quoted by Kelly et al., arXiv:2603.09525, 2026).", "The measured Néel temperature is 0.21 K, by heat capacity, on a powder (Park et al., arXiv:2401.05283, 2024).", "A real order can be non-collinear, or repeat over a longer distance than any of the few arrangements that are calculated."], "ground_state": {"method": "r²SCAN", "program": "dft", "energy_above_hull_meV_per_atom": 0, "magnetic_order": "antiferromagnetic"}, "notes_on_the_results": {"notes": ["Because of the f moments of Yb, none of the figures below is given as a value.", "They are fitted to E = −Σ J e·e over pairs of unit vectors, so a positive J favours parallel spins. There are 4 couplings, out to 9.7 Å, which take in those of longer bonds. Of the couplings, 2 are too small to tell from none, and taken as none. The fit misses the energies by 0.01 meV per spin, where those energies span 3.2 meV per spin. The spins are Yb 1.0 μB, by the orders' net moments. Spin–orbit coupling is left out, and the functional describes the f moments of Yb badly, so what follows may be far from the truth.", "The chief couplings in meV, each with the first atom's number of such neighbours and how their spins lie: Yb–Yb −0.42 (4 at 3.88 Å, half opposed), −0.58 (4 at 5.49 Å, opposed).", "All of one atom's couplings add up to: Yb +2.32 meV. In such a sum each counts as positive where it favours this order. In the model, parallel spins lie 3.2 meV per spin above this order, with the structure held.", "In the model this order is stable against every small turn, so no spiral, canting or other order lies lower.", "In a classical Monte Carlo (UppASD) it orders at 4.0 K, against 9.0 K in mean field. In one direction its order has next to no stiffness, since its layers or chains are hardly coupled or since couplings cancel, and a lone layer or chain of such spins never quite orders. So the Monte Carlo's figure is only an estimate: the temperature at which the order spreads across the finite sample that was simulated, or across one of its layers. Whether and where the real crystal orders would depend on its anisotropy and on quantum fluctuations, which are left out. The Curie–Weiss temperature is −16 K.", "Magnons, by UppASD's linear spin-wave theory without anisotropy: their band is 6.3 meV wide, and long waves travel at 3.7 km/s in the fastest direction. The long waves' speed in the slowest direction couldn't be settled."]}, "run_times": {"this_property": ["r²SCAN single point, 10 runs (16 atoms, spin-polarised): from 36 s to 80 s (both of those: 64 k-points) on 4 vCPUs (AMD EPYC), summing to 9.6 min.", "r²SCAN single point, 4 runs (32 atoms, 32 k-points, spin-polarised): 63 s to 1.7 min each on 16 vCPUs (AMD EPYC), summing to 5.1 min.", "UppASD, classical Heisenberg Monte Carlo temperature scan with the model's ground state and spin waves (2 spins and 8 couplings per cell, supercells of some thousands of spins): 31 s on 16 vCPUs (AMD EPYC).", "Together these used 2.1 vCPU-hours."]}}